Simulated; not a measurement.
{"formula": "Ti2GeC", "space_group": "P6_3/mmc", "property": "sound speeds, the Debye temperature, and rough estimates of the thermal conductivity", "method": {"name": "Christoffel's equation for sound, starting from the crystal as relaxed in vdW-DF2", "program": "VASP 6.6.1", "run_in": "vdW-DF2", "by_quantity": ["Debye temperature, longitudinal speed of sound, transverse speed of sound: vdW-DF2, from the elastic constants"], "in_general": "The elastic constants, from strained cells in the ground state's own method, give the speeds and the Debye temperature. Cahill's model gives the conductivity of a glass, and Slack's formula a rough one for the crystal, with no scattering calculated and the anharmonicity guessed from Poisson's ratio. In our test on 51 measured crystals, with r²SCAN's elastic constants, Slack's was typically off by a factor of 2.6, either way. The ground state's own program gives the stresses. Our own scripts fit the elastic constants to them, and apply the published formulas."}, "structure": {"cell": {"a": 3.169, "c": 13.148}, "sites": [["Ti", "4f", "1/3", "2/3", 0.5881], ["Ge", "2c", "1/3", "2/3", 0.25], ["C", "2a", 0, 0, 0]], "relaxed_in": "vdW-DF2", "starting_structure": "a calculated one from the Materials Project"}, "values": {"longitudinal_sound_speed_of_a_polycrystal_in_km/s": 6.85, "shear_sound_speed_of_a_polycrystal_in_km/s": 4.08, "Debye_mean_of_the_sound_speeds_in_km/s": 4.52, "highest_sound_speed_in_any_direction_in_km/s": 6.89, "lowest_sound_speed_in_any_direction_in_km/s": 4.04, "acoustic_impedance_of_a_polycrystal_in_MRayl": 35.9, "Debye_temperature_from_the_elastic_constants_in_K": 554, "least_lattice_thermal_conductivity_at_300_K_by_Cahill's_model_in_W/(m_K)": 1.17, "lattice_thermal_conductivity_at_300_K_by_Slack's_formula_in_W/(m_K)": null}, "notes_on_the_results": {"notes": ["Sound, from the elastic constants by VASP's vdW-DF2: in a polycrystal 6.85 km/s lengthwise and 4.08 in shear, from a bulk modulus of 130 GPa, a shear modulus of 87.3 GPa and a density of 5.24 g/cm³. Its acoustic impedance is 35.9 MRayl.", "The three waves' speeds in km/s are 6.81, 4.12 and 4.07 along a; 6.86, 4.12 and 4.12 along c. Over all directions they range from 4.04 to 6.89.", "Debye temperature: 554 K, from a mean speed of 4.52 km/s, which is over the single crystal's directions and weights the slowest waves most.", "Cahill's model gives 1.17 W/(m K) at 300 K for the conductivity that its lattice would have as a glass, which is roughly the least that it could have.", "In vdW-DF2 it is a metal, whose electrons carry and scatter heat, so Slack's estimate is left out."]}, "run_times": {"this_calculation": ["The learned potential PET-OMat, finite-difference Hessian to precondition DFT's relaxation, 4 runs (8 atoms): 9 to 12 s each on 4 vCPUs (AMD EPYC), summing to 43 s.", "VASP, vdW-DF2 relaxation in a fixed cell for the elastic constants, 4 runs (8 atoms, 2,646 k-points): from 8.7 min (3 steps) to 67 min (4 steps) on 16 vCPUs (AMD EPYC), summing to 2.3 h.", "Together these used 37 vCPU-hours."]}}